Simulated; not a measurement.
{"formula": "BaTiGeO5", "space_group": "C2/c", "property": "Seebeck coefficient against doping and temperature", "of": {"carriers": "holes"}, "method": {"name": "Boltzmann equation at a constant relaxation time, on HSE06's bands with spin–orbit coupling, as our own script fitted them to its levels and r²SCAN's", "program": "The DFT code and BoltzTraP2 26.3.1", "known_error": "In our only tests with gaps over 1 eV in r²SCAN, on three oxides and TiCoSb, whose gaps reach 2.2 eV, it fell short of all 14 measured coefficients, typically by a third."}, "notes": ["BoltzTraP2 interpolated the bands from 196 k-points that symmetry leaves distinct, and misses further points near the edges by about 2 meV.", "Each mass is that of one parabolic band with as many holes and the same conductivity or Seebeck coefficient.", "The values without an axis are for grains of all orientations side by side. In so low a symmetry the axes are the conductivity's principal ones, which are found anew at each doping and temperature.", "While one sign of carrier conducts, the coefficient depends on how the relaxation time changes with energy, and not on its length. The second set of values has scattering in proportion to the density of states, which in doped crystals missed measurements by more, nearly always falling short, and sometimes had the wrong sign.", "Doping only moves the Fermi level in the static crystal's bands, which is crude at 10²¹ per cm³. Phonon drag and polarons are left out, and whether the crystal can be so doped or so heated isn't calculated.", "The remaining notes are on the crystal's structure and ground state.", "In a wide-gap oxide of Ti, V, Nb, Ta, Mo or W, the gap in r²SCAN is typically 0 to 15% below the measured edge of absorption, by our tests."], "caution": "Some of these results are doubtful; see the notes after them.", "structure": {"cell": {"a": 6.971, "b": 9.321, "c": 7.29, "beta": 113.1}, "sites": [["Ba", "4e", 0, 0.3322, 0.25], ["Ti", "4a", 0, 0, 0], ["Ge", "4e", 0, 0.6919, 0.25], ["O", "4e", 0, 0.0511, 0.25], ["O", "8f", 0.0903, 0.1993, 0.6025], ["O", "8f", 0.1985, 0.4225, 0.9094]], "relaxed_in": "r²SCAN", "starting_structure": "a calculated one from the Alexandria database"}, "values": {"net_doping_per_cm3": [1e+18, 1e+19, 1e+20, 1e+21], "seebeck_coefficient_microvolt_per_K": {"300 K": [770, 571, 374, 183], "600 K": [836, 637, 439, 242], "900 K": [872, 674, 475, 277]}, "seebeck_coefficient_with_scattering_by_density_of_states_microvolt_per_K": {"300 K": [712, 514, 317, 132], "600 K": [803, 604, 406, 213], "900 K": [856, 658, 460, 264]}, "seebeck_coefficient_by_axis_microvolt_per_K": {"best conducting": {"300 K": [760, 561, 364, 172], "600 K": [831, 632, 434, 238], "900 K": [873, 675, 476, 280]}, "second": {"300 K": [778, 580, 383, 192], "600 K": [840, 642, 444, 246], "900 K": [870, 672, 473, 274]}, "third": {"300 K": [790, 592, 394, 198], "600 K": [842, 643, 445, 246], "900 K": [872, 674, 475, 276]}}, "conductivity_over_relaxation_time_1e18_per_ohm_m_s": {"300 K": [0.0072, 0.072, 0.71, 6.5], "600 K": [0.0047, 0.047, 0.47, 4.4], "900 K": [0.0036, 0.036, 0.36, 3.4]}, "conductivity_over_relaxation_time_by_axis_1e18_per_ohm_m_s": {"best conducting": {"300 K": [0.012, 0.12, 1.2, 10], "600 K": [0.0072, 0.072, 0.72, 6.7], "900 K": [0.0054, 0.054, 0.54, 5.2]}, "second": {"300 K": [0.0068, 0.068, 0.67, 6.3], "600 K": [0.0047, 0.047, 0.47, 4.5], "900 K": [0.0036, 0.036, 0.36, 3.5]}, "third": {"300 K": [0.0031, 0.031, 0.3, 3.0], "600 K": [0.0022, 0.022, 0.22, 2.1], "900 K": [0.0017, 0.017, 0.17, 1.6]}}, "fermi_level_below_the_valence_band_top_eV": {"300 K": [-0.17, -0.11, -0.05, 0.01], "600 K": [-0.41, -0.29, -0.17, -0.04], "900 K": [-0.65, -0.48, -0.3, -0.11]}, "conductivity_mass_in_electron_masses": {"300 K": [3.9, 3.9, 4.0, 4.3], "600 K": [6.0, 6.0, 6.0, 6.4], "900 K": [7.9, 7.9, 7.9, 8.2]}, "seebeck_mass_in_electron_masses": {"300 K": [8.5, 8.5, 8.5, 8.2], "600 K": [7.1, 7.1, 7.1, 6.8], "900 K": [6.2, 6.2, 6.2, 6.1]}, "highest_power_factor_over_relaxation_time_1e10_W_per_m_K2_s": {"300 K": 22, "600 K": 26, "900 K": 26}, "doping_at_that_power_factor_per_cm3": {"300 K": 1e+21, "600 K": 1e+21, "900 K": 1e+21}, "seebeck_coefficient_at_that_power_factor_microvolt_per_K": {"300 K": 183, "600 K": 242, "900 K": 277}, "gap_of_these_bands_eV": 4.26}, "ground_state": {"method": "r²SCAN", "program": "dft", "energy_above_hull_meV_per_atom": 33, "magnetic_order": "none"}, "notes_on_the_results": {"notes": ["The bands are r²SCAN's, corrected by a fit to HSE06's own levels at 40 k-points. Near the edges the fit misses a point that is left out of it by about 7 meV, on average.", "The bands have a gap of 4.26 eV, against a gap of 3.10 eV in r²SCAN with spin–orbit coupling.", "Within 0.3 eV of their top, the valence bands have maxima at the zone-boundary point k = (0.5, 0.5, −0.5) (one valley), at a point near k = (0.5, 0, −0.35) (2 valleys, 0.03 eV lower), at a point near k = (0.42, 0, −0.02) (2 valleys, 0.17 eV lower), at a point near k = (0.31, 0, −0.22) (2 valleys, 0.17 eV lower) and further off at other points. Here k is in the reciprocal axes of the conventional cell. Valleys with a barrier of under 15 meV between them count as one.", "The highest power factor is sought among the dopings of 10¹⁷ to 10²¹ per cm³ that give the coefficient the carriers' own sign, and leave the Fermi level within 0.5 eV of the gap. At 300, 600 and 900 K it is still rising at one of those limits."]}, "run_times": {"this_property": ["r²SCAN+SOC single point with band energies, 5 runs (16 atoms, 45 k-points): from 15 s (bands at 4 k-points) to 67 s (bands at 54 k-points) on 16 vCPUs (Intel Xeon), summing to 3.5 min.", "Gaussian-process model of a hybrid's correction to the bands, 3 runs: 1 to 2 s each on 4 vCPUs (AMD EPYC), summing to 5 s.", "HSE06+SOC single point with band energies, 3 runs (16 atoms, 3×3×3 k-mesh, light settings): from 1.7 min to 2.5 min (both of those: bands at 9 k-points) on 16 vCPUs (Intel Xeon), summing to 6.6 min.", "BoltzTraP2, band interpolation and Boltzmann transport (16 atoms, 16 bands, 196 irreducible k-points): 6 s on 4 vCPUs (AMD EPYC).", "BoltzTraP2, band interpolation and search for valleys (16 atoms, 16 bands, 196 irreducible k-points): 2 s on 4 vCPUs (AMD EPYC).", "Together these used 2.7 vCPU-hours."]}}